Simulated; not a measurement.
{"formula": "(ClF2)(BF4)", "space_group": "P2_1/c", "property": "spin–orbit splittings at the band edges", "method": {"name": "r²SCAN with spin–orbit coupling", "program": "dft", "known_error": "In our tests on 11 semiconductors with no atom heavier than tellurium, r²SCAN's split-off energies were typically 5% under the measured ones (in Carrier and Wei, arXiv:cond-mat/0403409), while its gaps are usually too narrow, and its spin splittings have had only one test against measurement (Sakano et al., arXiv:1205.3005)."}, "notes": ["The bands, and so the gap, were made self-consistent with spin–orbit coupling, with no atom moved.", "The crystal has an inversion, which with time reversal keeps every level twofold, so no band's spins are split.", "Coordinates of k are in the reciprocal axes of the conventional cell.", "The remaining notes are on the crystal's structure and ground state.", "In a crystal of molecules, the gap in r²SCAN+rVV10 was typically 35 to 45% narrower than by G₀W₀ in our tests."], "values": {"r²SCAN_gap_without_the_coupling_eV": 4.02, "r²SCAN_gap_with_the_coupling_eV": 4.02, "valence_top_at": "near k = (0.17, 0, 0)", "conduction_bottom_at": "zone-boundary point k = (0, 0.5, 0.5)", "valence_spin_splitting_meV": 0, "valence_spin_splitting_coefficient_α_eV_Å": 0, "conduction_spin_splitting_meV": 0, "conduction_spin_splitting_coefficient_α_eV_Å": 0}, "structure": {"cell": {"a": 5.5, "b": 8.71, "c": 9.557, "beta": 115.67}, "sites": [["B", "4e", 0.0678, 0.002, 0.3183], ["Cl", "4e", 0.3302, 0.7228, 0.1131], ["F", "4e", 0.0833, 0.6562, 0.8635], ["F", "4e", 0.1375, 0.0149, 0.1977], ["F", "4e", 0.2107, 0.545, 0.2336], ["F", "4e", 0.2232, 0.0902, 0.4451], ["F", "4e", 0.4319, 0.6458, 0.5352], ["F", "4e", 0.4801, 0.2265, 0.7138]], "relaxed_in": "r²SCAN+rVV10", "starting_structure": "a calculated one from the Materials Project"}, "ground_state": {"method": "r²SCAN+rVV10", "program": "dft", "energy_above_hull_meV_per_atom": 0, "magnetic_order": "none"}, "notes_on_the_results": {"notes": ["Without the coupling, neither edge is a threefold level that lies clear of the other bands, so no split-off energy is given."]}, "run_times": {"this_property": ["r²SCAN single point (32 atoms, 24 k-points): 12 s on 4 vCPUs (AMD EPYC).", "r²SCAN single point (32 atoms, 108 k-points): 14 s on 16 vCPUs (AMD EPYC).", "r²SCAN single point with band energies, 2 runs (32 atoms, 24 k-points): 14 s (bands at 68 k-points) and 16 s (bands at 73 k-points) on 16 vCPUs (AMD EPYC).", "r²SCAN+SOC single point with band energies (32 atoms, 24 k-points, with a search for the band edges over many further k-points): 17 s on 16 vCPUs (AMD EPYC).", "Together these used 17 vCPU-minutes."]}}